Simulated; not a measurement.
{"step": "cyclo[CH2CH2CHCHCH]* → CpH* + H*", "abbreviations": {"CpH": "cyclopentadiene, C5H6"}, "face": "hexagonal MoSi₂(10-11)", "about": "Part of a network of reactions for the thermal atomic layer deposition of MoSi2 on itself. The slab was cut from the crystal at rev-vdW-DF2's lattice (a = 4.612, c = 6.600 Å), and is 6.8 Å thick, with its lowest 45% of atoms held and Si outermost. In rev-vdW-DF2 it had the lowest surface energy, by only 0.7%, of 24 endings of 6 low-index faces that aren't polar, each in its smallest cell, at chemical potentials midway between those of the film's equilibria with its two neighbouring solids. In rev-vdW-DF2's tests of this slab with Cl, CO and an adatom, a finer k-mesh than the energies' moved an energy of adsorption by up to 0.02 eV (1.5%), a wider cell (where the site was the same) by 0.02 eV (1.3%), and more held layers by 0.03 eV (2.0%), where the percentages are of those energies' mean size. The solid MoSi2 of a cycle's reactions is the usual form, against which this one's static energy is +0.028 eV an atom in rev-vdW-DF2. The film is taken to be this form of the crystal, though it may grow in another, or be amorphous.", "method": "Plane-wave PAW DFT in our DFT code. rev-vdW-DF2 made the structures and vibrations, from starts that learned potentials proposed, and r²SCAN+rVV10, optB88-vdW and RPBE are single points on those structures. optB88-vdW is close kin to rev-vdW-DF2, so their agreement shows little, and RPBE has no dispersion, so it binds large fragments too weakly. A star marks what is adsorbed. Each fragment is alone in its cell on a clean face, where a film that grows is crowded and rough. Energies are electronic, with no zero-point energy unless they say so. The slab is Mo18Si42, with its lowest 27 atoms held, in a cell of 1.07 nm² by 25 Å, with a dipole correction. Its k-mesh is 2×2 shifted for structures and 3×3 for energies, which are extrapolated from a Gaussian smearing of 0.2 eV. Each energy had a search for lower electronic states. rev-vdW-DF2's also tested for a magnet, and the other methods have spin only where it found one. Wavenumbers are with the slab held still, so by the reduced mass the stretch of a bond to one of its atoms is too low, by up to about half where that atom is much the lighter. Reactants and products are each at their lowest found, and apart, from runs that aren't among those timed here. Atoms count as bonded within 1.22 times the sum of their covalent radii plus 0.1 Å, and hollows of different stacking aren't told apart.", "search": "The learned potential PET-MAD began 18 scans and 40 guesses with the bonds half made, and refined the lowest, which it also tried at 24 other places. Another learned potential climbed from 32 copies of the lowest tops. DFT tried 4 of the lowest paths, and a lower one may exist. Moves between sites and conformers are taken to be faster than the step. One calculator jumped between all these structures, which is the likely cause of any warning on its trajectory's energy.", "known_errors": ["Against 15 barriers of small molecules on Ru, Rh, Ir and NiAl, derived from measurements (three are those of functionals that match molecular beams, one of them RPBE), the mean absolute error was 0.41 eV (46% of the mean size) in rev-vdW-DF2, 0.50 (55%) in r²SCAN+rVV10, 0.35 (39%) in optB88-vdW and 0.16 (18%) in RPBE. On average rev-vdW-DF2 put the 7 from the gas 0.56 eV (77%) too low, the 5 splittings on the surface 0.29 eV (31%) too low and the 3 recombinations 0.28 eV (22%) too high. In rev-vdW-DF2, 29 differences between them of over 0.2 eV (0.87 on average) were 58% off, and 86% had the right sign. So rev-vdW-DF2 missed our pass mark (0.2 eV and 25%, with differences under 50% off and 85% right in sign). RPBE met it. Trends between faces are barely tested. No measured case had a halogen, a precursor or a large ligand, or was on Mo or a silicide.", "A random 162 steps were searched again on PET-MAD alone, about three times as hard and from another seed. In rev-vdW-DF2 its top was over 0.1 eV lower (about 14% of a typical barrier) in 24, and that much higher in 11. Only 10 of the lower ones were converged saddles that lead to the products, and those were at most 0.5 eV lower.", "As a test of the program alone, VASP made r²SCAN+rVV10 single points on the same structures for 1099 steps of smaller fragments without spin. Its barriers differed from our DFT code's by a mean 0.004 eV (0.6% of their mean size), and by at most 0.03."], "outcome": "The top is a saddle that was converged on DFT's forces, with a negative curvature along its mode. DFT relaxations from its two sides gave the structures before and after it. Those could stop at 0.05 eV/Å, so either may be a shelf and no true minimum.", "top_above_the_reactants_eV": {"rev-vdW-DF2": 0.98, "r²SCAN+rVV10": 1.13, "optB88-vdW": 1.04, "RPBE": 0.9, "range": "0.23 eV, 23% of their mean size (0.15 eV without RPBE)"}, "reaction_energy_eV": {"rev-vdW-DF2": -0.03, "r²SCAN+rVV10": -0.03, "optB88-vdW": -0.05, "RPBE": -0.33, "range": "0.30 eV, 273% of their mean size (0.02 eV without RPBE)", "signs": "too near zero to tell"}, "rates": {"about": "By transition-state theory, at kT/h over the highest in free energy of the top and the two sides, with no tunnelling, diffusion or count of equivalent paths. Where two fragments meet, a constant is per site, and is to be multiplied by both coverages. The adsorbate's atoms vibrate harmonically on a rigid slab, with imaginary modes and those under 50 cm⁻¹ raised to that, which understates the entropy of what is loosely bound.", "°C": [200, 300, 400], "forward": {"rev-vdW-DF2_zero_point_change_to_the_top_eV": -0.21, "rev-vdW-DF2_prefactor_over_the_top_at_300_°C_per_s": "4.1e+13", "log10_rate_constant_per_s": {"rev-vdW-DF2": [5.4, 6.9, 8.0], "r²SCAN+rVV10": [3.8, 5.6, 6.9], "optB88-vdW": [4.7, 6.3, 7.5], "RPBE": [6.2, 7.6, 8.6], "range": [2.4, 2.0, 1.7], "range_without_RPBE": [1.6, 1.3, 1.1]}}, "backward": {"rev-vdW-DF2_zero_point_change_to_the_top_eV": -0.07, "rev-vdW-DF2_prefactor_over_the_top_at_300_°C_per_s": "4.0e+12", "log10_rate_constant_per_s": {"rev-vdW-DF2": [2.6, 4.4, 5.7], "r²SCAN+rVV10": [1.0, 3.1, 4.5], "optB88-vdW": [1.6, 3.6, 5.0], "RPBE": [0.2, 2.4, 4.0], "range": [2.4, 2.0, 1.7], "range_without_RPBE": [1.6, 1.3, 1.2]}}}, "in_rev-vdW-DF2": {"apart": {"cyclo[CH2CH2CHCHCH]*": "C to 1 Si (×3)", "CpH*": "C to 1 Si (×2)", "H*": "H to 1 Mo and 1 Si"}, "along_the_path": {"before": {"eV_against_the_top_on_the_structures_mesh": -0.85, "parting_C5–H6_Å": 1.11, "bonded": "C to 1 Si"}, "top": {"eV_against_the_top_on_the_structures_mesh": 0.0, "parting_C5–H6_Å": 1.53, "bonded": "C to 1 Si (×2); H to 1 Mo"}, "after": {"eV_against_the_top_on_the_structures_mesh": -0.68, "parting_C5–H6_Å": 3.02, "bonded": "C to 1 Si (×2); H to 1 Mo and 1 Si"}}, "at_the_top": {"bonds_to_the_slab_Å": {"C1–Si(s)": [2.14], "H6–Mo(s)": [2.14], "C11–Si(s)": [1.91]}, "own_bonds_Å": {"C1–C3": 1.44, "C3–C5": 1.39, "C5–C8": 1.52, "C1–C11": 1.55, "C8–C11": 1.55}, "bader_charge_e": -0.89, "bader_charges_e": {"C1": -0.35, "C3": -0.03, "C5": -0.07, "C8": 0.05, "C11": -0.6}, "work_function_eV": {"clean": 5.07, "with_it": 4.34}, "d_band_centre_of_the_bonded_atoms_when_clean_eV": -0.28, "largest_move_of_a_slab_atom_Å": 0.27, "wavenumbers_cm-1": "1072i 101 109 153 226 275 335 472 574 629 703 793 817 826 880 896 906 948 977 1013 1027 1046 1082 1145 1167 1234 1260 1336 1428 1454 2916 2955 3008 3032 3058 3105", "structure_Å": "C1 0.00 0.00 1.61; H2 0.59 0.85 1.97; C3 -1.38 -0.15 1.99; H4 -2.08 0.69 2.06; C5 -1.75 -1.49 1.96; H6 -1.85 -1.72 0.45; H7 -2.75 -1.82 2.26; C8 -0.51 -2.32 2.26; H9 -0.54 -3.33 1.80; H10 -0.41 -2.46 3.35; C11 0.62 -1.42 1.70; H12 1.56 -1.46 2.27; Si(s) -0.29 0.47 -0.46; Mo(s) -1.22 -1.74 -1.60; Si(s) 0.86 -1.84 -0.15"}}, "run_times": ["a search for a fragment's poses with the learned potential PET-MAD (72 atoms): 468 s on 16 vCPUs (Intel Xeon).", "a search for a step's saddles with the learned potential PET-MAD (72 atoms): 1,160 s on 16 vCPUs (Intel Xeon).", "rev-vdW-DF2 search for a saddle and its ends in our DFT code, with the learned potential PET-MAD choosing the steps, 2 runs (72 atoms): 655 to 1,157 s each on 16 vCPUs (AMD EPYC, Intel Xeon).", "rev-vdW-DF2 relaxation of a slab in our DFT code (60 atoms): 35 s on 16 vCPUs (Intel Xeon).", "rev-vdW-DF2 single point on a slab in our DFT code, with a search for lower electronic states, 3 runs (60 to 72 atoms): 21 to 345 s each on 16 vCPUs (AMD EPYC, Intel Xeon).", "r²SCAN+rVV10 single point on a slab in our DFT code, with a search for lower electronic states, 2 runs (60 to 72 atoms): 94 to 119 s each on 16 vCPUs (AMD EPYC, Intel Xeon).", "optB88-vdW single point on a slab in our DFT code, with a search for lower electronic states, 2 runs (60 to 72 atoms): 36 to 38 s each on 16 vCPUs (Intel Xeon).", "RPBE single point on a slab in our DFT code, with a search for lower electronic states, 2 runs (60 to 72 atoms): 33 to 150 s each on 16 vCPUs (Intel Xeon).", "searches for saddles and their ends with a learned potential, and not DFT (72 atoms): 18 s on one shared H100.", "rev-vdW-DF2 force constants of an adsorbate by finite differences in our DFT code, 2 runs (72 atoms): 359 to 524 s each on 16 vCPUs (AMD EPYC, Intel Xeon)."]}